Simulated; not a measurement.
{"material": "amorphous Pr₁O₀.₉₁N₀.₃₉ on Si", "family": "amorphous insulators on silicon, germanium and other cubic channels", "design": {"channel": "Si", "host": "Pr", "guest": null, "share": 0.4, "nitrogen": 0.3}, "what": "band alignment of amorphous Pr₁O₀.₉₁N₀.₃₉ and Si(001), as the mean of 9 stacks", "method": "A stack is periodic, with two abrupt interfaces on Si(001), and has no native oxide, interlayer or hydrogen. No fixed charge is added. The insulator has just enough extra anions to take the electrons of the faces' cut bonds. The insulator was melted and quenched between the faces by the learned potential PET-MAD, with every mass set to 25 u, under restraints that keep the channel whole, its back bonds free of anions, the anions apart and the film unpolarised. Then r²SCAN relaxed it for up to about eight steps at one k-point, with the channel's inner planes held, and lined up the two sides by the potentials at their atoms. The insulator's edges are medians over 4 cells of the glass alone, which PET-MAD quenched and r²SCAN relaxed. They are from PBE0 with 1/ε∞ of exact exchange, in one snapshot of PET-MAD's zero-point and 300 K vibrations. The channel's edges are HSE06's at r²SCAN's lattice, with the valence edge raised as spin–orbit coupling raises r²SCAN's. The code is our DFT code, but for the channel's lattice and spin–orbit shift and the glass's ε∞, which are VASP's. VASP is version 6.6.1, in our patched build r9 for the channel, and its unpatched build for the permittivity. Stacks and cells of the glass are tested by their structures, with limits of our own, and those that fail are left out of the means. A stack fails if no chain of bonds leads through its insulator, if it holds a molecule of N₂, or if it partly crystallised. A cell of the glass fails for either of the last two reasons, and also counts as partly crystallised if neighbouring cations' bond-order vectors q₆ overlap by over 0.5 on average. One with a bond between two anions is also run in r²SCAN on 2×2×2 k-points, and fails unless it has a gap of at least 0.5 eV there. Any that fail several tests are counted under only one. The method's own check against measurements was made without these tests. In 1 of the 4 cells of the glass that count, the relaxation stopped with a force of over 0.1 eV/Å left. The largest is 0.24 eV/Å. In 1 of the 9 stacks that count, the film has a bond between two anions. In 3 of the 9 stacks that count, the potential bends inside the channel as if that had lost electrons to the film. The optical permittivity is from r²SCAN in VASP.", "check_against_measurements": {"summary": "This method failed its check, against internal photoemission from one group on 12 channels and photoemission from seven groups on silicon. Between channels, a change in the insulator's conduction edge over the channel's valence edge was 0.68 eV off (root mean square), where 0.5 was allowed and predicting no change gives 0.70. A change of insulator was 0.69 eV off for electrons, against 0.64, and 0.87 for holes, against 0.92. Without silica, both were about twice as far off as predicting no change. Against internal photoemission, the conduction edges of insulators other than silica lay 0.5 eV too low on silicon, on average, and 0.5 eV too high on germanium. Barriers for holes were 0.7 eV too high on average, and Al₂O₃'s and HfO₂'s on silicon 0.9 to 2.3 eV too high. Nine of the alloy channels weren't compared, SiGe among them. The channel's gap, which the barrier for electrons subtracts, is unchecked, as are the density, the permittivity and the bonds.", "properties": {}}, "known_limit": "Where our DFT code holds a lanthanide's 4f shell in the core, it uses pslibrary's PAW files with an added f projector. That projector was set by agreement with VASP, so a repeat in VASP isn't wholly independent.", "caveats": ["The potential feels no long-range field, and it sets where the ions near the interface end up, and so the interface's dipole. Melting eight pairs again in r²SCAN moved their mean barriers by up to 0.7 eV, and the standard errors leave that out.", "A stack has a gap if r²SCAN gives it over 0.3 eV at its one k-point. The others are averaged in, and the mean is unsound if they are the majority.", "The learned potential treated Pr as La. DFT has Pr with its 4f shell in the core, so the edges leave out any 4f levels.", "By our own rule, a cell is partly crystallised if its cations' strongest Bragg peak is over half a perfect crystal's. Glassy ones have 0.15 to 0.4 of it, and some lie between.", "The hybrid's gaps of these glasses can miss those of real films by about 2 eV either way. Silica's is 9.9 eV against a measured 8.9 (Afanas'ev and Stesmans, 2000)."], "percent_of_stacks_with_a_gap": 55.556, "channel_gap_ev": 1.117, "values": {"electron_barrier_ev": 0.751, "hole_barrier_ev": 1.064, "insulator_gap_ev": 2.932, "density_g_cm3": 6.129, "optical_permittivity": 5.212}, "standard_errors_of_sampling": {"electron_barrier_ev": 0.195, "hole_barrier_ev": 0.205, "insulator_gap_ev": 0.132, "density_g_cm3": 0.053, "optical_permittivity": 0.065}, "standard_deviation_between_stacks_ev": 0.549, "with_the_glass_edges_from": {"r2scan": {"electron_barrier_ev": 0.447, "hole_barrier_ev": 0.516}, "hse06": {"electron_barrier_ev": 0.657, "hole_barrier_ev": 0.955}, "dielectric_dependent_pbe0_at_rest": {"electron_barrier_ev": 0.849, "hole_barrier_ev": 1.084}}, "tests_of_the_structures": {"stacks": {"calculated": 10, "passed": 9, "partly_crystallised": 1}, "cells_of_the_glass": {"calculated": 6, "passed": 4, "partly_crystallised": 1, "with_too_small_a_gap": 1}}, "definitions": "The barrier for holes is the channel's valence edge less the insulator's, and that for electrons is the insulator's conduction edge less the channel's. By our own rule, the glass's valence edge passes over one filled level for every 20 anions, which in oxides usually puts it 0.2 to 0.7 eV under the highest, and with nitrogen can put it further. Its conduction edge passes over up to as many empty levels that are spread over fewer than ten atoms.", "run_times": ["r²SCAN and HSE06 on the channel's crystal in our DFT code (8 atoms): 26 s on 16 vCPUs (Intel Xeon).", "melt, quench and vibrations of the glass with PET-MAD, 6 runs (92 atoms): 752 to 1,828 s each on 4 vCPUs (AMD EPYC, Intel Xeon).", "r²SCAN relaxation of the glass in our DFT code, 6 runs (92 atoms): 438 to 1,367 s each on 16 vCPUs (AMD EPYC, Intel Xeon).", "levels of the glass in our DFT code, once with HSE06 and twice with dielectric-dependent PBE0, 6 runs (92 atoms): 256 to 872 s each on 16 vCPUs (AMD EPYC, Intel Xeon).", "melt and quench of the insulator on the channel with PET-MAD, 10 runs (208 atoms): 530 to 1,343 s each on 16 vCPUs (AMD EPYC, Intel Xeon).", "r²SCAN relaxation of the stack in our DFT code, 10 runs (208 atoms): 172 to 524 s each on 16 vCPUs (AMD EPYC, Intel Xeon).", "r²SCAN bands of the glass on 2×2×2 k-points in our DFT code (92 atoms): 29 s on 16 vCPUs (AMD EPYC)."]}